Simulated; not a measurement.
{"formula": "La2NiSn3", "space_group": "Pmm2", "property": "optical response and colour of a metal", "method": {"name": "r²SCAN", "program": "dft", "known_error": "In our tests on 21 metals, its reflectance near 633 nm missed the measured one by 4 percentage points in the median, but by 19 to 28 in copper, TiN and AuAl₂, and in an earlier test by 38 in VN."}, "notes": ["The spectrum is that of independent particles, without local fields or spin–orbit coupling. The free electrons' damping isn't calculated, but taken as 0.1 eV. The transitions between bands are smeared by 0.1 eV, and their lifetimes, which would smooth peaks and dips, are left out.", "A reflectance is a flat surface's at normal incidence, and the colour is that of its mirror reflection in daylight. They and ε are means over polarisations. The film is free-standing and has that mean ε, and the sunlight is AM1.5G. The sphere is far smaller than the wavelength, and a value for a range is a mean over photon energy. The dip is the lowest clear local minimum from 390 to 750 nm, and its place is only rough.", "r²SCAN misplaces the f levels of La, so the transitions from or to them are unreliable.", "The lowest plasmon is taken as the first energy at which ε₁ rises through zero with an ε₂ under 2, or under 5 if that zero is sharp. The strongest peak of energy loss can lie far higher. Over 8 eV ε₁ often grazes zero, so the plasmon can be many eV wide, and another zero could have counted. Its energy hasn't been tested against measurement."], "values": {"unscreened_plasma_energy_of_free_electrons_eV": 2.09, "polarisation_of_plasmon_and_onset": "none, as they are those of the mean ε", "lowest_plasmon_eV": 12.88, "interband_onset_eV": null, "reflectance_percent": {"450 nm": 47, "550 nm": 45, "633 nm": 49, "650 nm": 50}, "permittivity_at_633_nm": {"ε1": 1.1, "ε2": 16}, "dip_in_reflectance": {"wavelength_nm": 400, "reflectance_percent": 42}, "interband_ε2": {"0.5 eV": 37, "0.75 eV": 38, "1 eV": 32, "1.25 eV": 35, "1.5 eV": 24, "2 eV": 16, "3 eV": 12, "5 eV": 8.6}, "colour_CIELAB": {"L*": 73, "a*": 3, "b*": 0, "C*": 3}, "sunlight_absorbed_by_an_opaque_piece_percent": 48, "daylight_through_a_10_nm_film_percent": 30, "width_of_hyperbolic_range_eV": 0.0, "absorption_of_a_small_sphere_in_water_um2_per_um3": {"400 to 700 nm": 16, "700 to 1350 nm": 5.3}, "mean_interband_ε2_from_800_to_2500_nm": 34}, "structure": {"cell": {"a": 4.483, "b": 4.618, "c": 7.866}, "sites": [["La", "1a", 0, 0, 0], ["La", "1b", 0, 0.5, 0.483], ["Ni", "1c", 0.5, 0, 0.2919], ["Sn", "1c", 0.5, 0, 0.6079], ["Sn", "1d", 0.5, 0.5, 0.1784], ["Sn", "1d", 0.5, 0.5, 0.8184]], "relaxed_in": "r²SCAN", "starting_structure": "a calculated one from the Alexandria database"}, "ground_state": {"method": "r²SCAN", "program": "dft", "energy_above_hull_meV_per_atom": 82, "magnetic_order": "none"}, "notes_on_the_results": {"notes": ["The free electrons' plasma energy is 2.09 eV (2.1 along a, 2.1 along b and 2.0 along c). The mean ε₁ first rises through zero at 0.28 eV, but with an ε₂ of 64 that is too damped to count as a plasmon. The lowest zero that is sharp, or has little loss, is the plasmon at 12.88 eV.", "The mean ε₂ of the transitions between bands is already over 1 at 0.3 eV, the lowest energy that is looked at, so no onset is given. A clear window, in which it stays under 1 just above the plasmon, is looked for only where the plasmon lies under 5 eV.", "At 633 nm, depending on the polarisation, it reflects 45% along a, 50% along b and 52% along c, a contrast of 7 points.", "The absorption of a small sphere of it in water has no strong, clear peak between 0.5 and 5 eV, but rises to 60 μm² per μm³ by 5 eV. The sphere's plasmon needs ε₁ near −3.5 and a small ε₂.", "From 3.28 eV to 4.51 eV, ε₁ is negative for one polarisation and positive for another, and that is the widest of several such stretches. But to count as hyperbolic it has to be larger in size than ε₂ in both, and no such range is 0.05 eV wide. Within that stretch it comes nearest at 3.86 eV, where ε is 2.6 + 11i along a, −3.2 + 13i along b and −0.77 + 13i along c."]}, "run_times": {"this_property": ["r²SCAN single point with independent-particle optics (6 atoms, 392 k-points, 196-point k-mesh for the optics, 116 bands, k·p interpolation between the k-points): 2.3 min on 4 vCPUs (Intel Xeon)."]}}